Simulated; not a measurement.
{"property": "binding of a point defect to a dislocation", "host": "SiC", "host_structure": "4H", "dislocation": "basal 90° Shockley partial", "burgers_vector": "1/3⟨1-100⟩, 1.78 Å long", "line": "⟨11-20⟩", "glide_plane": "(0001)", "core": "C core", "form": "glide set, with the single-period reconstruction, which in r²SCAN lies 0.08 eV/Å above the lowest form found", "defect": "Be in place of Si", "series": ["Substitutes for Si, and its vacancy, at the basal 90° Shockley partial (C core; single period) in 4H-SiC, by defect", "Be in place of Si at the dislocations of 4H-SiC, by dislocation"], "definition": "The defect's energy in the perfect crystal less that at its best place found at the core, each over the same cell without it, so that a positive value means attraction. The defect is defined by the atoms added and removed, and may take any shape. The main value has the Fermi level at the middle of each method's own gap, and on each side the charge that HSE06 makes stable there, among those found. The cores' own bands keep their filling.", "cell": "A periodic cell of 896 atoms, 12.3 Å long along the line, has two straight dislocations of opposite sign, joined by a ribbon of single Shockley stacking fault. Each lies 19 Å from the nearest other, and the cell was strained to cancel its mean stress, except along the line. The two cores are chemically unlike. One dislocation takes the defect.", "method": "Plane-wave PAW DFT in our DFT code, at 0 K, with no vibrations or spin–orbit coupling. Every run has a cutoff of 330 eV (the middle of its fade, and below the program's default for many elements) and Gaussian smearing of 0.01 eV. r²SCAN relaxed the structures, at its own lattice. The values in HSE06 and a dielectric-dependent r²SCAN hybrid (15.1% exact exchange, which is 1/ε∞ in r²SCAN) are single points on those. Each supercell's energy follows our DFT code's search for lower electronic states, magnetic ones included. The reference is a perfect supercell of 896 atoms with the same length along the line. Forces are under 0.02 eV/Å, at the k-point (¼, ¼, ¼). Charged cells have Kumagai and Oba's correction, with r²SCAN's static permittivity (a mean of 10.0), and the two cells are aligned by the potential at the atoms farthest from the cores. A charge counts only where our own test finds its carriers bound to the defect, and not spread through the cell or along a core. A carrier that only a hybrid's own relaxation would trap is missed.", "search": "At the core the learned potential PET-MAD made 56 relaxations, from unlike sites and from random leaps. At each charge of the main search another learned potential relaxed 35 starts. DFT relaxed 19 structures: the lowest of those and some sites picked for their strain or bonding, and at other charges its own lowest and some with a bond opened. The perfect crystal was searched likewise, with 11 in DFT.", "known_errors": "This kind of calculation missed its small check against measurements. In Si, r²SCAN binds neutral O 44% and neutral B 90% more strongly than measured, and neutral Au 53% more weakly, though measurements average over sites. A weaker check of sites, mostly against images of nitride alloys, passed with 9 of 10: in eight cases in GaN, AlN and diamond (four from one experiment) r²SCAN puts the solute on the observed side of the core, as its size alone would, and in GaN it picks the dislocation that gathers more Al, but not the one that gathers more Mg. Binding energies in other hosts, and the charge levels, are unchecked. In 15 repeats, a cell with 1.8 times the atoms changed r²SCAN's binding by 0.025 eV (3%) on average, and by up to 0.08 eV (20%) for a charged dopant in GaAs. In 5, a longer line changed it by 0.016 eV (1%) on average. In 29 random cases, two searches from different seeds, one twice as wide and neither with exchanges of atoms, gave main values within 0.05 eV in 25. For a vacancy and an interstitial in SiC they differed by 0.6 and 0.7 eV (19 and 66%). In 6 cases the energy at some charge differed by over 0.1 eV, so the other charges and the levels are less sure. On 67 bindings in 14 semiconductors, r²SCAN in VASP differed by 0.024 eV (2%) on average, and at most by 0.18 eV (43%), for Cu in InP. That leaves out five in which VASP ended in another spin state, and those in which it gave no value. In 58 tests of r²SCAN, PBEsol and RPBE on small cells, these settings gave forces within 0.5% of those at 600 eV with the default cores.", "charge": {"at_the_core": -1, "in_the_perfect_crystal": -2}, "binding_energy_eV": {"r²SCAN": 0.58, "HSE06": 0.68, "dielectric-dependent r²SCAN hybrid": 0.71}, "agreement": "All find attraction. They span 0.13 eV, or 20% of their mean size.", "by_charge": {"+2": {"r²SCAN at the core": "changes the other dislocation's bonds, probably by passing carriers to it", "r²SCAN in the perfect crystal": "leaves holes in a band"}, "+1": {"r²SCAN at the core": "leaves holes in a band", "r²SCAN in the perfect crystal": "not calculated"}, "0": {"r²SCAN at the core": "3 C at 1.72–1.83 Å, 0.0 μB", "r²SCAN in the perfect crystal": "4 C at 1.80–2.20 Å, 2.0 μB", "binding_eV": {"r²SCAN": 1.72, "HSE06": 2.02}}, "−1": {"r²SCAN at the core": "3 C at 1.72–1.85 Å, 1.0 μB", "r²SCAN in the perfect crystal": "4 C at 1.83–2.26 Å, 1.0 μB", "binding_eV": {"r²SCAN": 1.08, "HSE06": 1.13}}, "−2": {"r²SCAN at the core": "4 C at 1.76–2.11 Å, 0.0 μB", "r²SCAN in the perfect crystal": "4 C at 1.90–1.91 Å, 0.0 μB", "binding_eV": {"r²SCAN": 0.19, "HSE06": 0.18}}}, "charge_levels": {"about": "Transitions between the charges that count, in eV above the perfect crystal's valence edge, so with no shallow, hydrogen-like ones. HSE06 has only the charges that r²SCAN makes stable, or nearly so, in or near its gap, at the core or in the crystal. The core's are given only within the window in which the clean core stays neutral, as judged by the clean array's bands and by opening a bond to trap two carriers.", "r²SCAN": {"crystal's_gap": 2.61, "in_the_perfect_crystal": {"0/−1": 0.14, "−1/−2": 0.81}, "window": [0.51, 2.07], "at_the_core": {"0/−1": 0.79, "−1/−2": 1.69}, "binding_eV_with_the_Fermi_level_at_the_window's_ends": [1.35, 0.19]}, "HSE06": {"crystal's_gap": 3.14, "in_the_perfect_crystal": {"0/−1": 0.26, "−1/−2": 1.12}, "window": [0.51, 2.61], "at_the_core": {"0/−1": 1.14, "−1/−2": 2.07}, "binding_eV_with_the_Fermi_level_at_the_window's_ends": [1.77, 0.18]}}, "by_place": {"about": "r²SCAN's binding at each unlike place that it relaxed, with the charge 0 there and in the perfect crystal. It leaves out 2 where the defect didn't hold that charge or the other dislocation changed, which may be lower. The crystal has hexagonal and cubic sites, and the reference is the lower, so a place of the other sort includes their difference.", "columns": ["x from the core's middle (Å)", "y", "the clean site's volume (% over the crystal's)", "nearest atoms", "binding (eV)"], "rows": [[-2.0, 0.8, 2.1, "3 C at 1.72–1.83 Å, with 0 μB, for 2 in the crystal", 1.72], [1.9, 0.8, 2.7, "3 C at 1.71–1.84 Å, with 0 μB, for 2 in the crystal", 1.54], [1.3, 0.7, 2.7, "4 C at 1.84–2.24 Å, with 0 μB, for 2 in the crystal", 1.21], [-1.3, -2.4, -4.9, "3 C at 1.73–1.80 Å, with 0 μB, for 2 in the crystal", 1.01], [1.3, -2.4, -5.9, "3 C at 1.72–1.76 Å, with 0 μB, for 2 in the crystal", 0.91]]}, "structures_in_r²SCAN": {"about": "Of the main states. Atoms are given in Å from the guest, with z along the line, and at the core y normal to (0001). The crystal's nearest neighbours are 1.89 Å apart. A Löwdin charge depends on its basis, and suits only a comparison of the two places.", "clean_core": {"period_ang": 3.08, "in_6.16_ang_of_line": {"rings_of_3_4_5_or_7_atoms": {"5": 2, "7": 6}, "atoms_without_their_four_usual_neighbours": {"C bonded to 1 C and 3 Si": 4}}, "shortest_and_longest_bonds_ang": {"Si–C": [1.82, 1.99], "C–C": [1.72, 1.72]}, "least_and_greatest_bond_angle_deg": [96, 134]}, "at_the_core": {"ang_from_the_core's_middle": 2.1, "side": "away from the extra half-plane (stretched)", "clean_site's_Voronoi_volume_percent_over_the_crystal's": 2.1, "clean_site's_neighbours": {"C": 4}, "electron's_potential_energy_at_the_clean_site_over_the_far_atoms'_eV": -0.12, "nearest_atoms": "3 C at 1.72–1.85 Å", "ang_off_its_site": 0.45, "host_atoms_that_moved_over_0.3_bonds": 0, "Lowdin_charge_e": 1.49, "moment_added_to_the_cell_muB": 1.0, "guest's_Hirshfeld_moment_muB": 0.02, "charge_correction_eV": 0.07, "atoms": ["Be 0.00 0.00 0.00", "C 1.04 -0.87 1.06", "C -1.68 -0.70 -0.16", "C 0.44 1.79 -0.09", "Si 0.28 -0.13 2.70", "C 2.62 -0.90 0.40", "C 1.30 -1.02 -2.29", "Si -2.49 -0.05 1.37", "Si -0.44 2.44 1.42", "Si -0.44 2.41 -1.60", "Si -2.45 -0.04 -1.67", "Si 0.66 -2.68 1.42", "Si -1.89 -2.56 -0.10", "Si 0.71 -2.70 -1.63", "Si 2.27 2.33 0.05", "C -2.30 1.85 1.44", "C -0.21 -3.30 -0.10", "C -2.29 1.85 -1.64", "C -1.61 -0.69 2.88"]}, "in_the_perfect_crystal": {"nearest_atoms": "4 C at 1.90–1.91 Å", "ang_off_its_site": 0.0, "host_atoms_that_moved_over_0.3_bonds": 0, "Lowdin_charge_e": 1.51, "moment_added_to_the_cell_muB": 0.0, "charge_correction_eV": 0.28, "atoms": ["Be 0.00 0.00 0.00", "C -0.89 -0.63 1.55", "C -0.89 -0.63 -1.55", "C 1.79 -0.63 0.00", "C 0.00 1.91 0.00", "Si -2.62 -0.01 1.53", "Si -2.62 -0.01 -1.53", "Si -0.87 2.49 1.50", "Si -0.87 2.49 -1.50", "Si 1.74 2.49 0.00", "Si 2.64 -0.01 -1.50", "Si 2.64 -0.01 1.50", "Si -0.02 -0.01 3.04", "Si -0.02 -0.01 -3.04", "Si 1.77 -2.47 0.00", "Si -0.88 -2.47 -1.53", "Si -0.88 -2.47 1.53"]}}, "run_times": ["r²SCAN relaxation of the host alone in the dipole's cell, with a search for lower electronic states, in our DFT code (896 atoms): 529 s on 32 vCPUs (AMD EPYC).", "a search of a defect's sites and shapes, with the learned potential PET-MAD, 2 runs (896 atoms): 188 to 303 s each on 16 vCPUs (AMD EPYC, Intel Xeon).", "r²SCAN relaxation of the defect in the dipole's cell, with a search for lower electronic states, in our DFT code, 19 runs (896 atoms): 38 to 429 s each on one H100.", "relaxations with a learned potential, and not DFT, 9 runs (896 atoms): 5 to 15 s each on one shared H100.", "HSE06 single point of the defect in the dipole's cell, with a search for lower electronic states, in our DFT code, 3 runs (896 atoms): 61 to 68 s each on one H100.", "HSE06 single point of the host alone in the dipole's cell, with a search for lower electronic states, in our DFT code (896 atoms): 61 s on one H200.", "r²SCAN relaxation of carriers that the clean core traps, in the dipole's cell, with a search for lower electronic states, in our DFT code, 2 runs (896 atoms): 3,020 to 3,118 s each on 32 vCPUs (AMD EPYC).", "dielectric-dependent r²SCAN hybrid single point of the defect in the dipole's cell, with a search for lower electronic states, in our DFT code (896 atoms): 91 s on one H100.", "dielectric-dependent r²SCAN hybrid single point of the host alone in the dipole's cell, with a search for lower electronic states, in our DFT code (896 atoms): 83 s on one H100.", "r²SCAN relaxation of the host alone in the perfect supercell, with a search for lower electronic states, in our DFT code (896 atoms): 455 s on 32 vCPUs (AMD EPYC).", "r²SCAN relaxation of the defect in the perfect supercell, with a search for lower electronic states, in our DFT code, 11 runs (896 atoms): 32 to 186 s each on one H100.", "HSE06 single point of the defect in the perfect supercell, with a search for lower electronic states, in our DFT code, 3 runs (896 atoms): 63 to 132 s each on one H100.", "HSE06 single point of the host alone in the perfect supercell, with a search for lower electronic states, in our DFT code (896 atoms): 61 s on one H200.", "dielectric-dependent r²SCAN hybrid single point of the defect in the perfect supercell, with a search for lower electronic states, in our DFT code (896 atoms): 85 s on one H100.", "dielectric-dependent r²SCAN hybrid single point of the host alone in the perfect supercell, with a search for lower electronic states, in our DFT code (896 atoms): 88 s on one H100."]}